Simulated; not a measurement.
{"formula": "CdTh(AsO4)2", "space_group": "I-4m2", "property": "relaxed structure and formation energy", "method": {"name": "r²SCAN", "program": "our DFT code", "known_error": "On oxides and halides in our tests, it missed measured formation enthalpies by 0.07 eV per atom and volumes by 1% on average. Its competing phases and elements may have used any of our builds. Put on one zero, their energies agreed within 0.13 meV per atom in nine of ten, but about one magnetic run in fifty ended in another state."}, "notes": ["A learned potential took the relaxation's first steps, and DFT finished it. No distortion of lower symmetry was looked for, except any that an order of spins or orbitals brings, so the crystal may be unstable against one.", "The values with spin–orbit coupling rest on a further run, with no atom moved. All the others leave it out. In our tests on ThN and ThTe, the coupling raised the formation energy by 0.01 eV per atom in our DFT code, but by 0.06 and 0.03 in VASP.", "The hull is built from a list of measured and predicted phases of these elements, in the same method. Most of those were relaxed by a learned potential and then loosely by DFT, which in a few left the potential's cell as it was.", "In our tests the cohesive energies of Th to Cm missed by up to 1 eV per atom.", "A label such as As1 counts that element's sites, in the structure's order.", "Thorium has no stable isotope, so this crystal is radioactive.", "The gap in r²SCAN is typically 20 to 30% too narrow, by our tests."], "values": {"formation_energy_eV_per_atom": -2.127, "energy_above_hull_meV_per_atom": 6, "cohesive_energy_eV_per_atom": 5.08, "band_gap_eV": 3.94, "gap_is_direct": false, "least_direct_gap_eV": 3.95, "density_g_per_cm3": 6.23, "volume_Å3_per_atom": 13.81, "magnetic_order": "none", "formation_energy_with_spin_orbit_eV_per_atom": -2.127, "band_gap_with_spin_orbit_eV": 3.92, "least_direct_gap_with_spin_orbit_eV": 3.95, "dimensions_of_bonding": 3, "is_polar": false, "nearest_neighbours_Å": {"As–O": 1.68, "Cd–O": 2.35, "Th–O": 2.35}, "neighbours": {"Cd": "8 O (4 at 2.35 and 4 at 2.51 Å)", "Th": "8 O (4 at 2.35 and 4 at 2.48 Å) [distorted ThO₈ triangular dodecahedron]", "As1": "4 O at 1.68 Å [AsO₄ tetrahedron, angles 101 to 114°]", "As2": "4 O at 1.70 Å [AsO₄ tetrahedron, angles 99 to 115°]", "O1": "1 As at 1.68 Å, 1 Th at 2.35 Å and 1 Cd at 2.51 Å", "O2": "1 As at 1.70 Å, 1 Cd at 2.35 Å and 1 Th at 2.48 Å"}, "shortest_distances_of_other_pairs_Å": {"Cd–Th": 3.93}, "lowest_mixture_of_other_formulas": [{"formula": "CdAs2O6", "space_group": "P-31m", "share_of_atoms": 0.75, "formation_energy_eV_per_atom": -1.408, "structure_is_from": "the Materials Project"}, {"formula": "ThO2", "space_group": "Fm-3m", "share_of_atoms": 0.25, "formation_energy_eV_per_atom": -4.194, "structure_is_from": "the Materials Project"}], "energy_above_that_mixture_meV_per_atom": -23}, "measured": ["Measured on Cd0.5Th0.5AsO4 (alloy, zircon, I41/amd): density 6.287 g/cm³ (X-ray density from lattice constants)."], "structure": {"cell": {"a": 7.178, "c": 6.433}, "sites": [["Cd", "2a", 0, 0, 0], ["Th", "2c", 0, 0.5, 0.25], ["As", "2b", 0, 0, 0.5], ["As", "2d", 0, 0.5, 0.75], ["O", "8i", 0.1815, 0, 0.666], ["O", "8i", 0.3204, 0, 0.0788]], "relaxed_in": "r²SCAN", "before_relaxation": {"source": "a calculated one from the Alexandria database", "space_group": "I-4m2", "cell": {"a": 7.282, "c": 6.5}, "sites": [["Cd", "2a", 0, 0, 0], ["Th", "2c", 0, 0.5, 0.25], ["As", "2b", 0, 0, 0.5], ["As", "2d", 0, 0.5, 0.75], ["O", "8i", 0.1826, 0, 0.6677], ["O", "8i", 0.3215, 0, 0.0749]]}}, "notes_on_the_results": {"notes": ["Through its 8 O, Cd shares edges with 4 Th and 2 As, and corners with 4 As. Through its 8 O, Th shares edges with 4 Cd and 2 As, and corners with 4 As. Through its 4 O, As1 shares edges with 2 Cd, and corners with 4 Th. Through its 4 O, As2 shares edges with 2 Th, and corners with 4 Cd.", "The formation energy is relative to hcp Cd, fcc Th, black As (not its usual form) and O₂ molecules.", "The crystal lies 6 meV per atom above another structure of this formula, one from our own calculations in space group I-4. That structure has a formation energy of −2.134 eV per atom and 12.3 Å³ per atom, and is listed with 12 atoms in its primitive cell. On its own mesh of k-points, that structure's gap is 3.8 eV in r²SCAN.", "The relaxed crystal is itself among the listed phases, one from Alexandria.", "No moments survive from a start with parallel spins.", "The band gap is indirect, from the zone-boundary point k = (0.5, 0, 0.5) to Γ. The least direct gap lies at Γ. Here k is in the reciprocal axes of the conventional cell."]}, "run_times": {"relaxation_and_ground_state": ["The learned potential PET-MAD, first guess at the structure, which DFT may not use (12 atoms): 15 s on 4 vCPUs (AMD EPYC).", "Our DFT code, r²SCAN single point, 3 runs (12 atoms): from 11 s (32 k-points) to 13 s (6×6×6 k-mesh) on 4 vCPUs (Intel Xeon), summing to 36 s.", "Our DFT code, r²SCAN relaxation (12 atoms, 4×4×4 k-mesh, 4 steps): 21 s on 4 vCPUs (Intel Xeon).", "Our DFT code, r²SCAN single point with band energies, 2 runs (12 atoms, 4×4×4 k-mesh): 19 s (bands at 60 k-points) and 27 s (bands at 27 k-points) on 4 vCPUs (Intel Xeon).", "Our DFT code, r²SCAN+SOC single point with band energies (12 atoms, 32 k-points, bands at 8 k-points): 38 s on 4 vCPUs (Intel Xeon).", "Together these used 10 vCPU-minutes."]}}